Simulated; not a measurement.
{"formula": "BaSrGaGe", "space_group": "Amm2", "property": "orbital make-up of the electronic states", "method": {"name": "r²SCAN, with Löwdin's projections of the states", "program": "our DFT code", "known_error": "In our tests on 61 crystals, our DFT code and VASP agreed within 0.05 eV on a centre and 1 point on a share nine times in ten, but another choice of orbitals often changes a share by 10 to 60% of itself, and typically moves a centre by 0.1 eV, or by 0.3 for an early metal's d and 0.7 for a metal's p."}, "notes": ["Our DFT code projects the states on free atoms' orbitals, made orthogonal by Löwdin's method, and our own script averages over energy, so counts and shares are approximate.", "A shell's centre is the mean energy of the middle 80% of its filled states, over all its element's atoms, and its marks are the means around their 10% and 90% points. Its count includes its share of the bonds, so a formally empty shell has one too.", "Energies are from the Fermi level, and states are counted down to −17 eV. A shell may have gaps between its marks, so its centre is a mean and needn't be a level. Weight in a distant band can pull a mark far out, and the centre too.", "Densities of states are of both spins, and are converged to about 5%, except beside narrow peaks and in dips. Those at the Fermi level are averaged over about 0.1 eV, so beside a steep edge they take in its tail.", "The rest of the states lies in shells that aren't named, such as most elements' outer s, or in no orbital, as between the atoms. Most metals' empty p shells aren't projected on, so their neighbours' counts and shares take in part of that weight.", "The empty d shells of Ba and Sr are projected on for the shares, and not for the counts.", "The d shells of Ba and Sr are wide enough to take in part of the neighbours' states, so their weight at the Fermi level can be too high.", "These states are calculated without spin–orbit coupling, which would split Ba 5p."], "structure": {"cell": {"a": 4.339, "b": 4.827, "c": 12.409}, "sites": [["Ba", "2a", 0, 0, 0], ["Sr", "2b", 0.5, 0, 0.2756], ["Ga", "2a", 0, 0, 0.7076], ["Ge", "2b", 0.5, 0, 0.5848]], "relaxed_in": "r²SCAN", "starting_structure": "a calculated one from the Alexandria database"}, "values": {"filled_shells": {"Ba 5p": {"electrons_per_atom": 6.0, "centre_eV": -13.77, "lower_mark_eV": -13.9, "upper_mark_eV": -13.5}, "Ga 4s": {"electrons_per_atom": 1.5, "centre_eV": -5.69, "lower_mark_eV": -8.6, "upper_mark_eV": -2.8}, "Ga 4p": {"electrons_per_atom": 2.8, "centre_eV": -1.52, "lower_mark_eV": -6.2, "upper_mark_eV": -0.2}, "Ge 4s": {"electrons_per_atom": 1.5, "centre_eV": -7.76, "lower_mark_eV": -8.8, "upper_mark_eV": -4.4}, "Ge 4p": {"electrons_per_atom": 3.6, "centre_eV": -1.6, "lower_mark_eV": -4.9, "upper_mark_eV": -0.5}}, "states_at_the_fermi_level_per_eV_per_atom": 0.42, "mean_states_per_eV_per_atom_in_ranges_from_the_fermi_level": {"−1.5 to 0 eV": 0.75, "−0.3 to 0 eV": 0.66, "0 to 0.3 eV": 0.36, "0 to 1.5 eV": 0.55}, "shares_at_the_fermi_level_percent": {"Ga 4p": 35, "Sr 4d": 25, "Ba 5d": 20, "Ge 4p": 13, "Ga 4s": 1, "the rest": 5}, "states_at_the_fermi_level_per_eV_per_atom_of_its_element": {"Ba 5d": 0.34, "Sr 4d": 0.43, "Ga 4s": 0.013, "Ga 4p": 0.6, "Ge 4s": 0.004, "Ge 4p": 0.22}}, "ground_state": {"method": "r²SCAN", "program": "our DFT code", "energy_above_hull_meV_per_atom": 45, "magnetic_order": "none"}, "notes_on_the_results": {"notes": ["Within 1.5 eV of the Fermi level the density of states, per eV and atom and averaged over about 0.1 eV, is highest (0.99) at −0.75 eV. It stays above half of that from −1.73 to −0.08 eV, which reaches beyond those 1.5 eV. Within 1.5 eV of the Fermi level it is lowest (0.35) at +0.20 eV."]}, "run_times": {"this_property": ["Our DFT code, r²SCAN single point with density of states, 2 runs (4 atoms, 8×8×8 k-mesh, 15×15×15 k-mesh for the density of states): 26 to 28 s each on 16 vCPUs (AMD EPYC).", "Of these, the runs added for the analysis of the shells (methods run: r²SCAN) used 7.5 vCPU-minutes.", "Of these, the runs added for the analysis of the Fermi level (methods run: r²SCAN) used 6.9 vCPU-minutes.", "A calculation may also rest on runs that weren't added for it."]}}